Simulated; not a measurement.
{"formula": "V2Si", "space_group": "Pnma", "property": "surface energy and work function", "of": {"face": "(0 0 1)", "termination": "V, with Si at 0.30 Å beneath it as cut"}, "method": {"name": "r²SCAN on a slab", "program": "dft", "known_error": "In our r²SCAN tests on four faces of Fe and Ni, work functions were 0.25 to 1.0 eV too low, and Fe's mean surface energy matched measurement; other magnets' are untested."}, "notes": ["The slab was started in the crystal's magnetic order, and no other was tried at the face.", "The surface stress is rough: in our test on one face of a metal, it went from 0.8 to 1.9 N/m with the mesh and the thickness.", "The moments are sizes, for each element's outermost atoms, however deep those lie. Each is within a sphere whose radius is about 0.4 of its atom's shortest bond, so a change in that bond at the face changes the value by that alone.", "The cut breaks 29.4 V–Si (2.43 to 2.54 Å) and 29.4 V–V (2.84 to 3.10 Å) bonds per nm², for the two new faces together.", "The slab is bare and stoichiometric. A learned potential (PET-OMat) chose its cut and starting positions, from which r²SCAN relaxed it. A reconstruction may have been missed, and no other thickness was tried."], "caution": "The crystal's structure or ground state is in some doubt; see the notes after the results.", "structure": {"cell": {"a": 6.313, "b": 3.231, "c": 7.825}, "sites": [["V", "4c", 0.0537, 0.25, 0.1751], ["V", "4c", 0.1315, 0.25, 0.5657], ["Si", "4c", 0.2409, 0.25, 0.864]], "relaxed_in": "r²SCAN", "starting_structure": "a calculated one from the Alexandria database", "slab": {"atoms": 24, "thickness_A": 15.7, "surface_cell": {"a": 3.23, "b": 6.31, "gamma": 90.0}}}, "values": {"surface_energy_J_per_m2": 2.71, "work_function_eV": 4.48, "tensile_surface_stress_averaged_over_directions_N_per_m": 0.5, "outer_atoms_move_out_from_slab_middle_A": {"V": -0.42}, "moment_within_spheres_of_topmost_atoms_μB": {"V": 1.21}, "their_moment_within_spheres_in_the_crystal_μB": {"V": 0.73}}, "ground_state": {"method": "r²SCAN", "program": "dft", "energy_above_hull_meV_per_atom": 40, "magnetic_order": "antiferromagnetic"}, "notes_on_the_results": {"notes": ["The remaining notes are on the crystal's structure and ground state.", "DFT often gives a metal weak moments that the real one lacks, so this one's may not be real."]}, "run_times": {"this_property": ["The learned potential PET-OMat, first guess at the structure, which DFT may not use (12 atoms): 14 s on 4 vCPUs (AMD EPYC).", "The learned potential PET-OMat, screening and relaxations of candidate slabs, 4 runs (at most 96 atoms): from 60 s (1 face) to 3.3 min (14 faces) on 16 vCPUs (AMD EPYC), summing to 6.5 min.", "r²SCAN relaxation in a fixed cell, 3 runs (spin-polarised, cell with vacuum): from 64 s (24 atoms, 72 k-points, 5 steps) to 3.5 min (36 atoms, 48 k-points, 6 steps) on 16 vCPUs (AMD EPYC), summing to 6.3 min.", "r²SCAN single point, 6 runs (spin-polarised): from 50 s (12 atoms, 1,309 k-points) to 2.9 min (36 atoms, 102 k-points, cell with vacuum) on 16 vCPUs, summing to 9.4 min.", "Together these used 5.9 vCPU-hours.", "These runs were for 3 cuts of its faces together."]}}